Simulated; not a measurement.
{"material": "amorphous As₃₁Ge₂₈Se₂₅Te₁₆", "family": "infrared chalcogenide glasses", "design": {"base": "Ge", "second": "Se", "second_percent": 25, "third": "As", "third_percent": 31, "fourth": "Te", "fourth_percent": 16}, "nominal_atomic_percent": {"As": 31.0, "Ge": 28.0, "Se": 25.0, "Te": 16.0}, "method": "One cell of this glass, which learned potentials quenched from the melt and DFT then relaxed. One cell's values scatter about the glass's. The melts were cooled under a load, which was chosen to bring six trial glasses near their measured densities. So fast a quench leaves more disorder than a real glass has, and the composition may really crystallise or unmix. VASP then calculated the cells in r²SCAN+rVV10 at one k-point, without spin. A cell counts as relaxed if no force is over 0.15 eV/Å. A learned potential proposes how the ions follow a strain or a field, and directions in which it slides are pinned. That can leave one cell's modulus a fifth too high. The moduli are Voigt's averages, an upper bound. Neighbours are counted within 0.4 Å of the sum of their covalent radii but not across four-membered rings, and their means are over the atoms. The mean bond length averages each kind of bond's median. The formation energy is from the elements' crystals and molecules, whose runs had their own cutoff and k-meshes, with no correction. The electrons' responses are plain r²SCAN's. The spectrum is of independent electrons on a finer mesh, with the empty bands raised by HSE06's shift. Tauc's line is fitted where α is 100,000 to 400,000 per cm. The index is at 1550 nm, from that spectrum alone. The index leaves out the defects' absorption, below the Tauc gap or under 0.25 eV in r²SCAN. A nearly gapless cell's index can be a fifth from the others'.", "check_against_measurements": {"summary": "Against measurements on chalcogenide films and glasses, this method's mean error, and its root-mean-square error in a change, were: density 3% low and 4% (32 cases, and 1 with no value); Young's modulus 14% low and 20% (32 cases); index 7% high and 11% (18 cases); dielectric constant κ 4% high and 24% (8 cases, and 2 with no value); Tauc gap 22% low and 29% (27 cases). Over amorphous materials of all sorts, they were 1% high and 2% for 50 bond lengths, and 1% high and 13% for 53 coordination numbers. Between like materials the Tauc gap did no better than predicting no change. There were too few cases to judge dielectric constant κ. No formation energy or thermal conductivity was compared.", "properties": {"density": {"bar": "met", "least_change_taken_as_resolved": "10%"}, "Young's modulus": {"bar": "missed, with an error in a change of 20%, against a bar of 13% and 44% for predicting no change", "least_change_taken_as_resolved": "22%"}, "refractive index": {"bar": "missed, with an error in a change of 11%, against a bar of 3.5% and 22% for predicting no change", "least_change_taken_as_resolved": "13%"}, "mean bond length": {"bar": "missed, with an error in a change of 2.7% among films, against a bar of 2% and 22% for predicting no change", "least_change_taken_as_resolved": "4%"}, "mean coordination number": {"bar": "missed, with an error in a change of 13% (15% among films), against a bar of 10% and 69% for predicting no change", "least_change_taken_as_resolved": "17%"}}, "failed": {"Tauc gap, between like materials": "an error in a change of 29%, against a bar of 9% and 24% for predicting no change"}}, "atoms_in_the_cell": {"As": 30, "Ge": 27, "Se": 24, "Te": 16}, "density_g_per_cm3": 4.906, "youngs_modulus_gpa": 28.369, "mean_coordination": 2.866, "mean_bond_length_angstrom": 2.5, "formation_energy_ev_per_atom": -0.018, "static_dielectric_constant": 16.942, "refractive_index": 3.852, "tauc_gap_ev": 0.73, "bulk_modulus_gpa": 20.349, "shear_modulus_gpa": 11.19, "electronic_dielectric_constant": 12.027, "hse06_gap_between_levels_at_gamma_ev": 0.78, "failures": [], "structure_from_the_learned_potential": {"cubic_cell_side_angstrom": 13.999, "positions_angstrom": {"As": [[4.308, 8.86, 12.244], [11.31, 2.912, 3.964], [1.056, 10.496, 12.394], [7.182, 13.498, 5.455], [3.519, 9.267, 9.893], [3.165, 10.484, 13.679], [4.018, 12.21, 12.107], [13.688, 9.291, 9.328], [3.373, 1.327, 5.427], [2.629, 13.998, 13.072], [12.468, 7.51, 0.534], [13.141, 13.002, 0.756], [0.82, 12.719, 2.543], [0.429, 12.849, 12.66], [12.277, 0.99, 8.572], [0.441, 8.952, 1.166], [1.339, 6.126, 3.812], [9.786, 2.715, 13.996], [7.368, 7.575, 8.723], [0.87, 7.314, 11.953], [0.689, 2.924, 3.121], [12.048, 7.263, 5.917], [1.565, 7.697, 9.575], [9.169, 8.487, 10.168], [4.172, 3.316, 11.458], [1.178, 0.325, 6.051], [13.189, 1.66, 12.393], [2.002, 12.047, 5.452], [2.301, 11.33, 10.421], [0.688, 3.326, 13.354]], "Ge": [[12.704, 10.654, 1.294], [8.589, 10.966, 10.211], [11.158, 2.975, 11.915], [9.155, 10.272, 2.499], [0.907, 8.542, 3.509], [8.182, 11.132, 4.81], [9.855, 13.268, 10.202], [7.589, 3.684, 13.547], [3.501, 7.089, 4.555], [2.715, 13.861, 1.557], [5.89, 12.303, 0.822], [13.173, 9.303, 5.112], [8.88, 2.727, 6.545], [8.886, 0.523, 13.491], [3.182, 6.686, 12.486], [4.938, 13.815, 6.679], [0.044, 0.641, 3.85], [13.909, 5.056, 11.747], [6.637, 1.109, 3.409], [7.291, 4.262, 7.718], [5.245, 5.163, 1.48], [5.323, 4.494, 6.076], [3.677, 2.099, 9.323], [6.618, 2.987, 11.414], [0.004, 1.903, 10.089], [6.742, 9.235, 13.031], [7.38, 9.645, 7.463]], "Se": [[4.511, 12.929, 2.857], [6.357, 9.639, 5.335], [4.435, 5.585, 10.786], [7.78, 11.242, 12.496], [5.526, 6.27, 3.55], [2.7, 2.248, 2.051], [8.157, 7.556, 12.141], [5.625, 0.865, 8.734], [1.928, 0.529, 9.668], [6.494, 11.207, 9.012], [11.668, 0.536, 4.137], [3.706, 11.833, 7.139], [3.106, 9.371, 3.955], [7.943, 4.338, 10.029], [8.581, 6.228, 7.152], [0.613, 4.165, 9.637], [3.086, 5.848, 0.691], [8.829, 0.333, 6.963], [11.538, 5.336, 11.818], [10.474, 2.208, 9.699], [12.203, 12.796, 9.552], [11.127, 9.427, 13.957], [10.592, 13.192, 12.585], [13.266, 3.684, 1.256]], "Te": [[0.389, 6.088, 6.246], [0.013, 10.903, 7.039], [6.296, 9.655, 1.571], [11.341, 3.661, 6.492], [8.216, 13.467, 1.866], [6.931, 0.421, 11.735], [7.533, 5.994, 0.685], [9.754, 10.602, 6.888], [11.725, 11.009, 3.733], [3.043, 3.344, 7.086], [4.327, 6.841, 6.986], [12.014, 7.472, 8.565], [11.487, 6.615, 2.86], [8.562, 3.098, 3.943], [9.124, 7.831, 3.649], [5.642, 2.604, 0.958]]}}, "structure_relaxed_by_dft": {"cubic_cell_side_angstrom": 14.022, "positions_angstrom": {"As": [[4.297, 8.801, 12.375], [11.448, 3.02, 3.954], [1.076, 10.48, 12.439], [7.091, 13.559, 5.394], [3.511, 9.204, 10.035], [3.151, 10.466, 13.781], [4.098, 12.127, 12.188], [13.563, 9.35, 9.548], [3.283, 1.405, 5.443], [2.677, 13.955, 13.103], [12.506, 7.589, 0.537], [13.184, 13.096, 0.812], [0.848, 12.749, 2.573], [0.464, 12.827, 12.744], [12.316, 0.978, 8.564], [0.413, 9.072, 1.21], [1.267, 6.172, 3.782], [9.807, 2.734, 13.946], [7.282, 7.518, 8.694], [0.846, 7.274, 12.063], [0.744, 2.963, 3.123], [12.051, 7.421, 5.996], [1.411, 7.744, 9.7], [9.142, 8.339, 10.131], [4.21, 3.3, 11.476], [1.165, 0.299, 6.096], [13.18, 1.629, 12.413], [2.117, 12.156, 5.364], [2.392, 11.333, 10.494], [0.728, 3.26, 13.364]], "Ge": [[12.672, 10.746, 1.401], [8.678, 10.898, 10.252], [11.185, 2.973, 11.887], [9.162, 10.38, 2.458], [0.872, 8.611, 3.559], [8.115, 11.186, 4.827], [9.834, 13.253, 10.186], [7.602, 3.73, 13.476], [3.456, 7.134, 4.566], [2.751, 13.887, 1.572], [5.959, 12.395, 0.784], [13.312, 9.416, 5.282], [8.879, 2.715, 6.399], [8.95, 0.527, 13.467], [3.16, 6.628, 12.575], [4.898, 13.917, 6.678], [0.087, 0.665, 3.881], [13.958, 5.016, 11.813], [6.619, 1.141, 3.301], [7.272, 4.236, 7.581], [5.193, 5.055, 1.524], [5.205, 4.581, 6.106], [3.655, 2.125, 9.334], [6.675, 3.003, 11.335], [0.014, 1.859, 10.116], [6.827, 9.138, 13.127], [7.312, 9.634, 7.495]], "Se": [[4.651, 13.089, 2.858], [6.285, 9.699, 5.368], [4.447, 5.583, 10.838], [7.895, 11.14, 12.55], [5.477, 6.22, 3.58], [2.687, 2.276, 1.968], [8.25, 7.472, 12.158], [5.635, 0.994, 8.673], [1.967, 0.488, 9.723], [6.511, 11.183, 9.118], [11.722, 0.61, 4.067], [3.72, 11.934, 7.167], [3.127, 9.389, 3.882], [7.954, 4.338, 9.895], [8.532, 6.258, 7.059], [0.579, 4.147, 9.679], [3.02, 5.753, 0.742], [8.862, 0.32, 6.771], [11.589, 5.323, 11.936], [10.501, 2.226, 9.65], [12.16, 12.772, 9.459], [11.096, 9.487, 0.059], [10.636, 13.183, 12.583], [13.333, 3.706, 1.246]], "Te": [[0.189, 5.91, 6.162], [0.574, 10.633, 7.188], [6.342, 9.779, 1.651], [11.32, 3.691, 6.512], [8.286, 13.53, 1.819], [6.946, 0.449, 11.773], [7.463, 5.957, 0.771], [9.681, 10.564, 6.882], [11.77, 11.071, 3.895], [2.933, 3.392, 7.147], [4.284, 6.936, 7.018], [11.931, 7.558, 8.664], [11.604, 6.749, 2.943], [8.759, 3.117, 3.78], [9.12, 7.842, 3.38], [5.629, 2.516, 0.736]]}}, "run_times": ["melt and quench on a learned NEP in LAMMPS, and an anneal on PET-MAD-S 1.6, 6 runs (97 to 103 atoms): 826 to 996 s each on 4 vCPUs (AMD EPYC, Intel Xeon).", "r²SCAN+rVV10 relaxation in VASP, 6 runs (97 to 103 atoms): 341 to 1,069 s each on 16 vCPUs (AMD EPYC, Intel Xeon).", "r²SCAN response to a field in VASP, 4 runs (97 to 103 atoms): 1,188 to 3,078 s each on 16 vCPUs (AMD EPYC, Intel Xeon).", "r²SCAN+rVV10 force constants in VASP, 4 runs (97 to 103 atoms): 431 to 628 s each on 16 vCPUs (AMD EPYC, Intel Xeon).", "r²SCAN+rVV10 elastic constants in VASP, 6 runs (97 to 103 atoms): 643 to 1,294 s each on 16 vCPUs (AMD EPYC, Intel Xeon).", "HSE06 levels in VASP, 4 runs (97 to 103 atoms): 194 to 292 s each on 16 vCPUs (AMD EPYC, Intel Xeon).", "r²SCAN optical spectrum in VASP, 4 runs (97 to 103 atoms): 393 to 753 s each on 16 vCPUs (AMD EPYC, Intel Xeon)."]}